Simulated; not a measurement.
{"formula": "HfMn3B2", "space_group": "P6/mmm", "property": "Bader charges", "method": {"name": "r²SCAN, with Bader's analysis of the density", "program": "our DFT code", "known_error": "In our tests on over 100 crystals, our DFT code's and VASP's mean charges of an element differed by 0.01 e in the median, and by about 0.3 e at most, in perchlorates, where our DFT code's match a calculation with all the electrons."}, "notes": ["A Bader charge is not an oxidation state: in a salt it's usually smaller, and in an alloy it also counts how the atoms share the space.", "Our own script averages the atoms' charges, and gives any maximum of the density on a bond between two like atoms of a non-metal or metalloid to those atoms.", "Electrons between the atoms, as in an electride, count as an atom's unless the density has a maximum there.", "The values leave out spin–orbit coupling.", "The remaining notes are on the crystal's structure and ground state.", "r²SCAN can give a metal moments that are too large, or that the real one lacks, and can choose the wrong order."], "values": {"mean_charges_e": {"Hf": 1.6, "Mn": 0.15, "B": -1.03}, "mean_basin_volumes_Å3": {"Hf": 13.6, "Mn": 11.1, "B": 10.1}}, "structure": {"cell": {"a": 5.006, "c": 3.094}, "sites": [["Hf", "1a", 0, 0, 0], ["Mn", "3g", 0.5, 0, 0.5], ["B", "2c", "1/3", "2/3", 0]], "relaxed_in": "r²SCAN", "starting_structure": "a calculated one from the Alexandria database"}, "ground_state": {"method": "r²SCAN", "program": "our DFT code", "energy_above_hull_meV_per_atom": 158, "magnetic_order": "ferromagnetic"}, "run_times": {"this_property": ["Our DFT code, r²SCAN single point with Bader charges (6 atoms, 1,600 k-points, spin-polarised): 50 s on 4 vCPUs (Intel Xeon)."]}}